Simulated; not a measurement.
{"formula": "Ag6TeSe2", "space_group": "C2/c", "property": "band gap", "method": {"name": "HSE06, without phonons or spin–orbit coupling, but for the values that name the coupling", "program": "dft", "known_error": "In our tests HSE06 closed several narrow gaps, of up to 0.3 eV, and an optical one of 0.75 eV. A zero can also be false where the real crystal has a lower symmetry."}, "notes": ["The calculation keeps the crystal's symmetry, so it could miss a gap that needs orbitals or charges to order, or atoms to pair.", "The remaining notes are on the crystal's structure and ground state.", "r²SCAN puts Cu's and Ag's filled d levels too high, so such a compound's gap is typically 0.6 to 1.1 eV too narrow, and can close."], "values": {"band_gap_eV": 0.0, "band_gap_with_spin_orbit_eV": 0.0}, "structure": {"cell": {"a": 12.793, "b": 8.09, "c": 9.051, "beta": 122.21}, "sites": [["Ag", "8f", 0.0753, 0.1896, 0.4921], ["Ag", "8f", 0.0807, 0.4269, 0.9542], ["Ag", "8f", 0.1831, 0.0838, 0.2789], ["Te", "4e", 0, 0.8715, 0.25], ["Se", "8f", 0.1734, 0.4044, 0.2946]], "relaxed_in": "r²SCAN", "starting_structure": "a calculated one from the Alexandria database"}, "ground_state": {"method": "r²SCAN", "program": "dft", "energy_above_hull_meV_per_atom": 39, "band_gap_eV": 0.0, "band_gap_with_spin_orbit_eV": 0.0, "magnetic_order": "none"}, "notes_on_the_results": {"notes": ["The valence and conduction bands overlap, by at least 0.03 eV.", "When HSE06 is made self-consistent with spin–orbit coupling, any gap is still under 0.05 eV."]}, "run_times": {"this_property": ["HSE06 single point with band energies (18 atoms, 45 k-points, bands at 6 k-points): 66 s on 16 vCPUs (AMD EPYC).", "HSE06 single point (18 atoms, 45 k-points): 47 s on 16 vCPUs (AMD EPYC).", "HSE06+SOC single point with band energies (18 atoms, 45 k-points, bands at 2 k-points): 16 min on 8 vCPUs (AMD EPYC).", "Together these used 2.6 vCPU-hours."]}}